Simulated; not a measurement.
{"material": "P-3m1 Co₂AlSi₂(11-20) on Pm-3m Sc₃InN(100)", "family": "joints between two conductors", "design": {"substrate": "Sc3InN", "film": "Co2AlSi2", "fit": 1}, "method": "One abrupt interface between two stoichiometric slabs in vacuum, at 0 K, with the film strained to the substrate. Each crystal was relaxed beforehand in r²SCAN+rVV10 in VASP. The learned potential PET-MAD ranked its faces and endings, and with D3 chose the arrangement, and but for a ferromagnet set the film's thinning and inner displacements and each slab's far face, which DFT holds as they are. r²SCAN+rVV10 in our DFT code (PAW, 480 eV, dipole correction) relaxed up to 6 Å on each side of the interface, and the same atoms of each slab alone, for up to three pairs of endings. The values are those of the pair with the highest work of separation less what its two cuts cost in the potential.", "check_against_measurements": {"summary": "The works were compared with published values for 30 pairs. The 6 pairs of solid elements, whose values rest on estimated surface energies, were 0.27 J/m² off (root mean square), but the 24 of a metal on a carbide, nitride or boride, mostly measured as liquid drops and then raised by 28% (the median by which the solid metals' calculated surface energies exceed their liquids' measured surface tensions), were 1.3 J/m² too high on average, and their differences hardly beat predicting none (1.15 against 1.26 J/m²). The work functions of 41 faces, nearly all of elements, were 0.31 eV off, and 0.11 eV too low on average. Works between other compounds, and the distance, are unchecked. About a fifth of the library was added after this comparison: most of its magnets, ordered alloys and semimetals, every crystal of over 24 atoms, and those with Pr, Nd or a noble gas.", "properties": {"work of separation": {"bar": "missed, with an error in a change of 1.18 J/m², against a bar of 0.45 and 1.44 for predicting no change", "least_change_taken_as_resolved": "1.45 J/m²"}, "contact potential": {"bar": "missed, with an error in a change of 0.41 eV, against a bar of 0.30 and 0.82 for predicting no change", "least_change_taken_as_resolved": "0.45 eV"}}}, "known_limit": "Where a line on other endings gives only their values, their warnings weren't printed. Such an ending may have a field, charge in its bands, next to no gap or rearranged atoms, as about half of those in a test of junctions did.", "warnings": ["Nothing tests whether the two crystals would react, or whether this interface could be grown. Other faces, endings or oxygen contents can give very different values."], "substrate": {"formula": "Sc3InN", "space_group": "Pm-3m", "lattice_lengths_A": [4.453, 4.453, 4.453], "face": "(100)", "cells_in_the_ending": 1, "outer_planes_before_relaxing": "Sc₂N, ScIn at 2.2 Å", "bare_work_function_eV": 3.38}, "film": {"formula": "Co2AlSi2", "space_group": "P-3m1", "lattice_lengths_A": [3.884, 3.884, 4.58], "face": "(11-20)", "cells_in_the_ending": 1, "outer_planes_before_relaxing": "Co₂AlSi₂, Co₂AlSi₂ at 1.9 Å", "bare_work_function_eV": 5.02}, "fit": "2 cells of Co₂AlSi₂(11-20) on 3 of Sc₃InN(100), with [0001] along [010], in 59.5 Å² and 105 atoms; the film is strained by −0.7% and −2.8% in the plane and +1.2% along its normal", "values": {"work_of_separation_J_per_m2": 2.77, "shortest_distance_across_A": 1.97, "contact_potential_eV": 1.63}, "standard_errors": {}, "definitions": {"work_of_separation_J_per_m2": "The energy to part the interface into two relaxed slabs, with the film still strained.", "shortest_distance_across_A": "The shortest distance between an atom of the substrate and one of the film.", "contact_potential_eV": "The film's work function less the substrate's, on the bare faces that join."}, "search": ["the learned potential PET-MAD, with D3's dispersion, relaxed 32 placings of 2 pairs of endings, and has a work of separation of 2.98 J/m² for this one", "Sc₃InN ends, before relaxing and in one cell of its face, in Sc₂N, ScIn at 2.2 Å", "Co₂AlSi₂ ends, before relaxing and in one cell of its face, in Co₂AlSi₂, Co₂AlSi₂ at 1.9 Å"], "other_endings": ["in the same DFT with Sc₃InN ending in ScIn, Sc₂N at 2.2 Å, which ranks 0.24 J/m² behind: contact potential +1.39 eV and work of separation 2.53 J/m²"], "bonding": "shortest distance across 1.97 Å (Co–N, the film's atom first); contacts within 1.17 times their covalent radii and 0.7 Å of both atoms' shortest: Co–N 3.4 per nm² at 1.97–1.99 Å, Al–N 1.7 per nm² at 2.12 Å, Co–Sc 5.0 per nm² at 2.53–2.56 Å, Si–Sc 10.1 per nm² at 2.61–3.22 Å, Al–Sc 1.7 per nm² at 2.64 Å", "structure": {"cell_A": [[4.453, 0.0, 0.0], [0.0, 13.359, 0.0], [0.0, 0.0, 38.4]], "symbols": "Sc In Sc Sc N Sc In Sc Sc N Sc In Sc Sc N Sc In Sc Sc N Sc In Sc Sc N Sc In Sc Sc N Sc In Sc Sc N Sc In Sc Sc N Sc In Sc Sc N Co Co Al Si Si Co Co Al Si Si Co Co Al Si Si Co Co Al Si Si Co Co Al Si Si Co Co Al Si Si Co Co Al Si Si Co Co Al Si Si Co Co Al Si Si Co Co Al Si Si Co Co Al Si Si Co Co Al Si Si", "substrate_atoms": 45, "positions_from_the_learned_potential_A": [[2.23, 2.23, 7.52], [4.45, 13.36, 7.6], [0.0, 2.22, 9.68], [2.23, 13.36, 9.68], [2.23, 2.22, 9.7], [2.23, 2.23, 11.91], [0.0, 13.36, 11.94], [0.0, 2.23, 14.13], [2.23, 0.0, 14.13], [2.23, 2.23, 14.13], [2.2, 2.26, 16.35], [4.44, 0.0, 16.34], [4.36, 2.23, 18.66], [2.15, 13.35, 18.48], [2.12, 2.23, 18.47], [2.23, 6.68, 7.52], [4.45, 4.45, 7.6], [0.0, 6.68, 9.68], [2.23, 4.45, 9.68], [2.23, 6.68, 9.7], [2.23, 6.68, 11.91], [0.0, 4.45, 11.94], [0.0, 6.68, 14.13], [2.23, 4.45, 14.13], [2.23, 6.68, 14.13], [2.24, 6.69, 16.36], [4.44, 4.47, 16.37], [0.03, 6.69, 18.79], [2.24, 4.47, 18.62], [2.24, 6.7, 18.49], [2.23, 11.13, 7.52], [4.45, 8.9, 7.6], [0.0, 11.13, 9.68], [2.23, 8.9, 9.68], [2.23, 11.13, 9.7], [2.23, 11.13, 11.91], [0.0, 8.9, 11.94], [0.0, 11.13, 14.13], [2.23, 8.91, 14.13], [2.23, 11.13, 14.13], [2.26, 11.1, 16.33], [0.02, 8.89, 16.35], [0.09, 11.1, 18.62], [2.24, 8.91, 18.63], [2.33, 11.13, 18.42], [1.86, 5.66, 30.69], [3.2, 1.18, 30.68], [2.53, 3.42, 30.88], [4.1, 5.69, 30.69], [0.95, 1.15, 30.69], [1.81, 2.33, 28.75], [3.25, 4.51, 28.75], [2.53, 0.08, 28.75], [4.07, 2.31, 28.82], [0.99, 4.54, 28.83], [1.82, 5.65, 26.8], [3.24, 1.19, 26.8], [2.53, 3.42, 26.81], [4.08, 5.63, 26.83], [0.98, 1.21, 26.83], [1.84, 2.32, 24.82], [3.25, 4.54, 24.84], [2.48, 0.08, 24.88], [4.1, 2.33, 24.9], [0.99, 4.56, 24.84], [1.84, 5.65, 22.86], [3.29, 1.2, 22.91], [2.51, 3.41, 22.84], [4.08, 5.67, 22.88], [1.05, 1.17, 22.96], [2.06, 2.23, 20.52], [3.31, 4.54, 20.92], [2.37, 6.75, 20.65], [4.29, 2.42, 21.24], [1.02, 4.59, 21.01], [1.86, 12.34, 30.69], [3.2, 7.86, 30.68], [2.53, 10.1, 30.88], [4.1, 12.37, 30.69], [0.95, 7.83, 30.69], [1.81, 9.01, 28.75], [3.25, 11.19, 28.75], [2.53, 6.76, 28.75], [4.07, 8.98, 28.82], [0.99, 11.22, 28.83], [1.82, 12.33, 26.8], [3.24, 7.87, 26.8], [2.53, 10.1, 26.81], [4.08, 12.31, 26.83], [0.98, 7.89, 26.83], [1.8, 9.01, 24.83], [3.24, 11.21, 24.83], [2.52, 6.77, 24.84], [4.06, 8.96, 24.82], [0.99, 11.17, 24.93], [1.85, 12.36, 22.81], [3.17, 7.87, 22.83], [2.58, 10.15, 22.8], [4.13, 12.42, 23.2], [0.92, 7.85, 22.92], [1.57, 8.98, 21.05], [2.73, 11.17, 20.42], [3.14, 0.04, 20.92], [3.87, 8.88, 20.78], [0.59, 11.14, 21.25]], "relaxed_positions_A": [[2.23, 2.23, 7.52], [4.45, 13.36, 7.6], [0.0, 2.22, 9.68], [2.23, 13.36, 9.68], [2.23, 2.22, 9.7], [2.23, 2.23, 11.91], [0.0, 13.36, 11.94], [0.0, 2.23, 14.13], [2.23, 0.0, 14.13], [2.23, 2.23, 14.13], [2.2, 2.26, 16.35], [4.45, 0.01, 16.31], [4.38, 2.22, 18.63], [2.19, 13.36, 18.44], [2.14, 2.24, 18.46], [2.23, 6.68, 7.52], [4.45, 4.45, 7.6], [0.0, 6.68, 9.68], [2.23, 4.45, 9.68], [2.23, 6.68, 9.7], [2.23, 6.68, 11.91], [0.0, 4.45, 11.94], [0.0, 6.68, 14.13], [2.23, 4.45, 14.13], [2.23, 6.68, 14.13], [2.23, 6.69, 16.38], [4.44, 4.48, 16.35], [0.02, 6.71, 18.76], [2.22, 4.47, 18.62], [2.24, 6.69, 18.55], [2.23, 11.13, 7.52], [4.45, 8.9, 7.6], [0.0, 11.13, 9.68], [2.23, 8.9, 9.68], [2.23, 11.13, 9.7], [2.23, 11.13, 11.91], [0.0, 8.9, 11.94], [0.0, 11.13, 14.13], [2.23, 8.91, 14.13], [2.23, 11.13, 14.13], [2.26, 11.1, 16.33], [0.02, 8.89, 16.35], [0.1, 11.13, 18.61], [2.26, 8.93, 18.63], [2.34, 11.15, 18.43], [1.86, 5.64, 30.73], [3.2, 1.16, 30.73], [2.53, 3.4, 30.93], [4.1, 5.67, 30.73], [0.95, 1.13, 30.73], [1.81, 2.31, 28.79], [3.24, 4.49, 28.79], [2.53, 0.06, 28.8], [4.07, 2.28, 28.87], [0.99, 4.52, 28.87], [1.82, 5.63, 26.85], [3.24, 1.17, 26.85], [2.53, 3.4, 26.85], [4.08, 5.61, 26.87], [0.98, 1.19, 26.87], [1.84, 2.29, 24.84], [3.25, 4.52, 24.88], [2.49, 0.06, 24.91], [4.1, 2.32, 24.96], [0.99, 4.54, 24.88], [1.86, 5.63, 22.88], [3.28, 1.18, 22.9], [2.56, 3.4, 22.88], [4.1, 5.65, 22.92], [1.03, 1.15, 23.03], [2.07, 2.24, 20.43], [3.35, 4.52, 20.91], [2.35, 6.73, 20.66], [4.28, 2.38, 21.23], [1.06, 4.53, 21.07], [1.86, 12.32, 30.73], [3.2, 7.84, 30.73], [2.53, 10.08, 30.93], [4.1, 12.35, 30.73], [0.95, 7.81, 30.73], [1.81, 8.99, 28.79], [3.24, 11.17, 28.79], [2.53, 6.74, 28.8], [4.07, 8.96, 28.87], [0.99, 11.2, 28.87], [1.82, 12.31, 26.85], [3.24, 7.85, 26.85], [2.53, 10.08, 26.85], [4.08, 12.29, 26.87], [0.98, 7.87, 26.87], [1.81, 8.97, 24.86], [3.22, 11.18, 24.85], [2.53, 6.74, 24.88], [4.06, 8.93, 24.87], [0.97, 11.15, 24.98], [1.81, 12.32, 22.83], [3.17, 7.84, 22.84], [2.54, 10.11, 22.84], [4.09, 12.38, 23.18], [0.92, 7.82, 22.97], [1.56, 8.96, 21.06], [2.73, 11.16, 20.39], [2.92, 0.03, 20.97], [3.86, 8.91, 20.84], [0.61, 11.11, 21.25]], "largest_force_eV_per_A": 0.055}, "run_times": ["structure search with the learned potential PET-MAD and D3 (105 atoms): 203 s on 16 vCPUs (Intel Xeon).", "r²SCAN+rVV10 relaxation of a slab in our DFT code, 5 runs (45 to 105 atoms): 22 to 245 s each on 16 vCPUs (AMD EPYC, Intel Xeon).", "r²SCAN+rVV10 single point of a slab in our DFT code, 5 runs (45 to 105 atoms): 30 to 261 s each on 16 vCPUs (AMD EPYC, Intel Xeon)."]}